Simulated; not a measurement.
{"material": "amorphous Ti₅₈Nb₄₂ oxide", "family": "optical oxide films and glasses", "design": {"base": "Ti", "second": "Nb", "second_percent": 42, "third": null, "third_percent": 0, "fourth": null, "fourth_percent": 0}, "nominal_atomic_percent": {"Nb": 13.08, "O": 68.85, "Ti": 18.07}, "method": "One cell of this glass, which learned potentials quenched from the melt and DFT then relaxed. One cell's values scatter about the glass's. Springs kept the hot anions from pairing. So fast a quench leaves more disorder than a real glass has, and the composition may really crystallise or unmix. VASP then calculated the cells in r²SCAN+rVV10 at one k-point, without spin. A cell counts as relaxed if no force is over 0.15 eV/Å. A learned potential proposes how the ions follow a strain or a field, and directions in which it slides are pinned. That can leave one cell's modulus a fifth too high. The moduli are Voigt's averages, an upper bound. Neighbours are counted within 1.32 times the cation's usual distance to its three nearest anions, and their means are over the cations. The mean bond length averages each kind of bond's median. The formation energy is from the elements' crystals and molecules, whose runs had their own cutoff and k-meshes, with no correction. The electrons' responses are plain r²SCAN's. The spectrum is of independent electrons on a finer mesh, with the empty bands raised by HSE06's shift. Tauc's line is fitted where α is 30,000 to 200,000 per cm, and no gap is given where it ends well below the cells' lowest transitions. The index is at 633 nm, from ε∞ in a finite field, with that spectrum's dispersion.", "check_against_measurements": {"summary": "Against measurements on dense films and bulk glasses of oxides and oxynitrides, this method's mean error, and its root-mean-square error in a change, were: density 1% low and 5% (45 cases); Young's modulus 18% low and 21% (29 cases); index 1% high and 3% (34 cases); dielectric constant κ 3% low and 37% (76 cases); Tauc gap 13% low and 23% (31 cases, and 1 with no value). Over amorphous materials of all sorts, they were 1% high and 2% for 50 bond lengths, and 1% high and 13% for 53 coordination numbers. No formation energy or thermal conductivity was compared.", "properties": {"density": {"bar": "met", "least_change_taken_as_resolved": "12%"}, "Young's modulus": {"bar": "missed, with an error in a change of 21% (23% among films), against a bar of 11% and 64% for predicting no change", "least_change_taken_as_resolved": "26%"}, "refractive index": {"bar": "missed, with an error in a change of 4.1% among films, against a bar of 3.5% and 19% for predicting no change", "least_change_taken_as_resolved": "7%"}, "dielectric constant κ": {"bar": "missed, with an error in a change of 37% (45% among films), against a bar of 15% and 90% for predicting no change", "least_change_taken_as_resolved": "57%"}, "Tauc gap": {"bar": "missed, with an error in a change of 23%, against a bar of 9% and 39% for predicting no change", "least_change_taken_as_resolved": "26%"}, "mean bond length": {"bar": "missed, with an error in a change of 2.7% among films, against a bar of 2% and 22% for predicting no change", "least_change_taken_as_resolved": "4%"}, "mean coordination number": {"bar": "missed, with an error in a change of 13% (15% among films), against a bar of 10% and 69% for predicting no change", "least_change_taken_as_resolved": "17%"}}}, "atoms_in_the_cell": {"Nb": 12, "O": 66, "Ti": 18}, "density_g_per_cm3": 4.165, "mean_coordination": 5.667, "mean_bond_length_angstrom": 1.948, "formation_energy_ev_per_atom": -3.082, "static_dielectric_constant": 26.168, "refractive_index": 2.328, "tauc_gap_ev": 4.053, "electronic_dielectric_constant": 5.105, "hse06_gap_between_levels_at_gamma_ev": 4.005, "failures": ["It gave no elastic constants. They came out unstable, which this method's noise can cause."], "structure_from_the_learned_potential": {"cubic_cell_side_angstrom": 10.622, "positions_angstrom": {"Nb": [[10.569, 4.224, 3.647], [1.012, 8.701, 6.804], [9.433, 6.479, 0.77], [9.397, 6.679, 6.007], [2.02, 2.542, 10.296], [4.038, 10.144, 0.65], [7.699, 1.967, 3.386], [5.332, 4.365, 4.696], [3.938, 7.379, 2.966], [0.693, 8.708, 1.961], [3.279, 5.656, 7.097], [9.91, 1.441, 9.161]], "O": [[6.201, 0.982, 3.055], [9.834, 8.52, 3.155], [4.111, 8.604, 4.312], [6.06, 3.811, 6.389], [7.71, 8.588, 9.215], [5.696, 9.601, 7.568], [8.325, 9.974, 6.366], [9.884, 1.874, 7.099], [0.963, 6.894, 0.53], [10.408, 5.696, 2.259], [9.609, 1.088, 3.98], [5.696, 6.889, 8.882], [3.083, 6.327, 9.06], [0.348, 10.104, 5.715], [10.061, 3.6, 8.888], [1.997, 4.366, 7.663], [5.886, 5.117, 0.437], [3.357, 4.407, 5.548], [4.984, 5.936, 3.563], [5.853, 2.508, 9.885], [1.255, 4.061, 0.674], [7.959, 6.258, 7.36], [3.509, 3.685, 10.342], [0.341, 7.459, 5.383], [4.054, 8.763, 9.799], [9.81, 8.115, 7.399], [8.368, 2.286, 10.007], [0.719, 3.506, 5.341], [2.402, 7.17, 6.618], [8.686, 4.877, 0.138], [5.12, 0.225, 5.354], [6.88, 3.71, 3.854], [10.153, 5.192, 7.131], [9.401, 3.138, 2.66], [5.061, 6.118, 6.232], [3.403, 6.167, 1.053], [6.96, 1.437, 7.755], [7.944, 7.061, 1.735], [1.973, 7.515, 2.86], [4.245, 1.722, 7.696], [5.912, 10.345, 0.02], [2.605, 1.542, 5.393], [4.706, 4.593, 8.334], [6.811, 9.249, 3.498], [9.409, 5.147, 4.7], [7.073, 2.649, 1.461], [8.576, 0.746, 1.818], [10.484, 10.345, 8.461], [9.921, 8.612, 0.54], [7.262, 4.313, 8.682], [9.549, 6.754, 9.474], [7.973, 7.233, 4.889], [2.595, 9.817, 7.062], [0.863, 10.47, 2.419], [4.274, 3.084, 3.74], [7.6, 1.454, 5.239], [8.734, 0.024, 9.956], [4.838, 8.464, 1.805], [2.265, 9.142, 0.745], [1.215, 8.299, 8.806], [3.907, 0.104, 2.422], [0.297, 1.598, 0.321], [1.864, 4.791, 3.337], [1.336, 2.104, 8.628], [3.121, 1.047, 0.024], [1.222, 2.418, 3.042]], "Ti": [[8.082, 8.05, 3.299], [4.349, 5.285, 10.163], [0.481, 3.533, 7.243], [7.448, 0.971, 0.385], [9.474, 8.875, 9.244], [7.025, 3.747, 0.048], [8.972, 5.112, 8.707], [3.612, 0.533, 6.49], [10.517, 1.402, 2.308], [5.704, 2.743, 8.083], [9.526, 0.598, 5.767], [1.732, 5.505, 1.609], [5.184, 10.093, 3.617], [6.223, 5.678, 7.613], [6.751, 0.201, 6.506], [2.565, 3.04, 4.384], [5.897, 8.767, 9.1], [2.357, 7.757, 9.983]]}}, "structure_relaxed_by_dft": {"cubic_cell_side_angstrom": 10.653, "positions_angstrom": {"Nb": [[10.577, 4.251, 3.675], [1.028, 8.743, 6.849], [9.474, 6.486, 0.76], [9.431, 6.726, 6.047], [2.041, 2.556, 10.312], [4.045, 10.177, 0.65], [7.719, 1.979, 3.421], [5.324, 4.391, 4.705], [3.964, 7.399, 2.954], [0.703, 8.728, 1.957], [3.294, 5.677, 7.124], [9.936, 1.444, 9.206]], "O": [[6.216, 0.983, 3.094], [9.874, 8.508, 3.14], [4.163, 8.613, 4.308], [6.093, 3.856, 6.415], [7.733, 8.58, 9.31], [5.768, 9.599, 7.633], [8.349, 10.024, 6.421], [9.919, 1.871, 7.134], [0.976, 6.913, 0.536], [10.447, 5.701, 2.254], [9.63, 1.094, 3.998], [5.69, 6.876, 8.902], [3.084, 6.355, 9.081], [0.332, 10.131, 5.761], [10.073, 3.604, 8.914], [1.985, 4.409, 7.655], [5.901, 5.125, 0.419], [3.384, 4.399, 5.565], [5.005, 5.937, 3.562], [5.847, 2.554, 9.893], [1.28, 4.045, 0.717], [7.98, 6.292, 7.39], [3.486, 3.721, 10.272], [0.346, 7.495, 5.421], [4.07, 8.779, 9.839], [9.838, 8.152, 7.437], [8.369, 2.289, 10.043], [0.704, 3.515, 5.359], [2.41, 7.194, 6.653], [8.708, 4.883, 0.139], [5.138, 0.197, 5.401], [6.883, 3.701, 3.883], [10.149, 5.197, 7.142], [9.415, 3.148, 2.695], [5.074, 6.137, 6.227], [3.411, 6.146, 1.048], [6.993, 1.463, 7.796], [7.98, 7.071, 1.718], [1.999, 7.537, 2.85], [4.27, 1.743, 7.678], [5.916, 10.392, 0.038], [2.603, 1.551, 5.385], [4.716, 4.628, 8.335], [6.845, 9.265, 3.482], [9.436, 5.195, 4.713], [7.061, 2.642, 1.47], [8.604, 0.763, 1.837], [10.525, 10.378, 8.51], [9.963, 8.635, 0.528], [7.281, 4.335, 8.708], [9.607, 6.749, 9.498], [8.026, 7.286, 4.899], [2.609, 9.859, 7.072], [0.845, 10.496, 2.427], [4.278, 3.094, 3.736], [7.605, 1.458, 5.271], [8.748, 0.028, 9.98], [4.848, 8.455, 1.76], [2.263, 9.185, 0.735], [1.221, 8.338, 8.84], [3.933, 0.062, 2.433], [0.287, 1.614, 0.308], [1.859, 4.806, 3.368], [1.347, 2.133, 8.64], [3.128, 1.06, 0.039], [1.216, 2.428, 3.058]], "Ti": [[8.115, 8.06, 3.285], [4.378, 5.323, 10.163], [0.467, 3.548, 7.259], [7.48, 0.964, 0.398], [9.506, 8.901, 9.284], [7.048, 3.747, 0.063], [8.99, 5.117, 8.729], [3.608, 0.562, 6.479], [10.551, 1.41, 2.318], [5.725, 2.767, 8.093], [9.552, 0.609, 5.792], [1.741, 5.508, 1.625], [5.228, 10.126, 3.642], [6.254, 5.687, 7.595], [6.768, 0.213, 6.56], [2.571, 3.072, 4.38], [5.924, 8.748, 9.152], [2.366, 7.783, 10.018]]}}, "run_times": ["melt and quench on the learned potential PET-MAD-S 1.6 (with VASP's single points, to correct its pressure), 6 runs (96 to 103 atoms): 5,205 to 8,844 s each on 4 vCPUs (AMD EPYC).", "r²SCAN+rVV10 relaxation in VASP, 6 runs (96 to 103 atoms): 437 to 2,668 s each on 16 vCPUs (AMD EPYC).", "r²SCAN response to a field in VASP, 4 runs (96 to 103 atoms): 1,576 to 2,802 s each on 16 vCPUs (AMD EPYC, Intel Xeon).", "r²SCAN+rVV10 force constants in VASP, 4 runs (96 to 103 atoms): 619 to 1,381 s each on 16 vCPUs (AMD EPYC, Intel Xeon).", "r²SCAN+rVV10 elastic constants in VASP, 5 runs (96 to 103 atoms): 1,448 to 2,903 s each on 16 vCPUs (AMD EPYC).", "HSE06 levels in VASP, 4 runs (96 to 103 atoms): 172 to 397 s each on 16 vCPUs (AMD EPYC, Intel Xeon).", "r²SCAN optical spectrum in VASP, 4 runs (96 to 103 atoms): 632 to 1,243 s each on 16 vCPUs (AMD EPYC, Intel Xeon).", "r²SCAN+rVV10 elastic constants in VASP, with no result: 960 s on 16 vCPUs (AMD EPYC)."]}